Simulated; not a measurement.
{"formula": "C15H14O5", "space_group": "P-1", "property": "electric field gradients and quadrupole couplings", "method": {"name": "r²SCAN+rVV10", "program": "dft", "known_error": "In our tests on 74 crystals, 83 quadrupole couplings of various elements lay typically 10% from the measured ones, and within 25% four times in five, though small ones can be far off."}, "notes": ["The gradients are for atoms at rest. Vzz is the tensor's principal value of largest size. A coupling is the size of eQVzz/h, for the isotope's tabulated quadrupole moment Q (Stone, IAEA, INDC(NDS)-0833, 2021). A site's number counts its element's sites in the structure's order.", "Our tests had no ²H. Where water or a CH₃, NH₃ or NH₄ group turns, a measured coupling is an average, and can be far smaller.", "The remaining notes are on the crystal's structure and ground state.", "In a crystal of molecules, the gap in r²SCAN+rVV10 was typically 35 to 45% narrower than by G₀W₀ in our tests."], "caution": "Some of these results are doubtful; see the notes after them.", "values": {"sites": {"C1": {"Vzz_1e21_V_per_m2": 3.37, "asymmetry": 0.25}, "C2": {"Vzz_1e21_V_per_m2": 2.41, "asymmetry": 0.39}, "C3": {"Vzz_1e21_V_per_m2": -3.73, "asymmetry": 0.09}, "C4": {"Vzz_1e21_V_per_m2": -1.15, "asymmetry": 0.68}, "C5": {"Vzz_1e21_V_per_m2": 2.62, "asymmetry": 0.06}, "C6": {"Vzz_1e21_V_per_m2": 3.77, "asymmetry": 0.04}, "C7": {"Vzz_1e21_V_per_m2": -3.24, "asymmetry": 0.94}, "C8": {"Vzz_1e21_V_per_m2": 1.94, "asymmetry": 0.04}, "C9": {"Vzz_1e21_V_per_m2": 1.34, "asymmetry": 0.12}, "C10": {"Vzz_1e21_V_per_m2": 1.91, "asymmetry": 0.15}, "C11": {"Vzz_1e21_V_per_m2": -2.93, "asymmetry": 0.43}, "C12": {"Vzz_1e21_V_per_m2": 4.24, "asymmetry": 0.06}, "C13": {"Vzz_1e21_V_per_m2": 4.54, "asymmetry": 0.11}, "C14": {"Vzz_1e21_V_per_m2": -2.88, "asymmetry": 0.57}, "C15": {"Vzz_1e21_V_per_m2": 3.5, "asymmetry": 0.87}, "H1": {"Vzz_1e21_V_per_m2": 2.87, "asymmetry": 0.05, "isotope": "2H", "quadrupole_coupling_size_MHz": 0.198, "highest_NQR_line_MHz": 0.151}, "H2": {"Vzz_1e21_V_per_m2": 2.83, "asymmetry": 0.08, "isotope": "2H", "quadrupole_coupling_size_MHz": 0.195, "highest_NQR_line_MHz": 0.15}, "H3": {"Vzz_1e21_V_per_m2": 2.65, "asymmetry": 0.08, "isotope": "2H", "quadrupole_coupling_size_MHz": 0.183, "highest_NQR_line_MHz": 0.141}, "H4": {"Vzz_1e21_V_per_m2": 2.72, "asymmetry": 0.08, "isotope": "2H", "quadrupole_coupling_size_MHz": 0.188, "highest_NQR_line_MHz": 0.145}, "H5": {"Vzz_1e21_V_per_m2": 2.95, "asymmetry": 0.07, "isotope": "2H", "quadrupole_coupling_size_MHz": 0.204, "highest_NQR_line_MHz": 0.156}, "H6": {"Vzz_1e21_V_per_m2": 2.97, "asymmetry": 0.09, "isotope": "2H", "quadrupole_coupling_size_MHz": 0.205, "highest_NQR_line_MHz": 0.158}, "H7": {"Vzz_1e21_V_per_m2": 2.99, "asymmetry": 0.09, "isotope": "2H", "quadrupole_coupling_size_MHz": 0.206, "highest_NQR_line_MHz": 0.16}, "H8": {"Vzz_1e21_V_per_m2": 2.82, "asymmetry": 0.1, "isotope": "2H", "quadrupole_coupling_size_MHz": 0.195, "highest_NQR_line_MHz": 0.151}, "H9": {"Vzz_1e21_V_per_m2": 2.77, "asymmetry": 0.1, "isotope": "2H", "quadrupole_coupling_size_MHz": 0.191, "highest_NQR_line_MHz": 0.148}, "H10": {"Vzz_1e21_V_per_m2": 2.81, "asymmetry": 0.07, "isotope": "2H", "quadrupole_coupling_size_MHz": 0.194, "highest_NQR_line_MHz": 0.149}, "H11": {"Vzz_1e21_V_per_m2": 2.83, "asymmetry": 0.04, "isotope": "2H", "quadrupole_coupling_size_MHz": 0.196, "highest_NQR_line_MHz": 0.149}, "H12": {"Vzz_1e21_V_per_m2": 2.65, "asymmetry": 0.08, "isotope": "2H", "quadrupole_coupling_size_MHz": 0.183, "highest_NQR_line_MHz": 0.141}, "H13": {"Vzz_1e21_V_per_m2": 2.67, "asymmetry": 0.09, "isotope": "2H", "quadrupole_coupling_size_MHz": 0.184, "highest_NQR_line_MHz": 0.143}, "H14": {"Vzz_1e21_V_per_m2": 2.09, "asymmetry": 0.19, "isotope": "2H", "quadrupole_coupling_size_MHz": 0.145, "highest_NQR_line_MHz": 0.115}, "O1": {"Vzz_1e21_V_per_m2": 17.4, "asymmetry": 0.66, "Vzz_axis": "at 30° to its shortest bond (to C)", "isotope": "17O", "quadrupole_coupling_size_MHz": 10.8, "highest_NQR_line_MHz": 3.01}, "O2": {"Vzz_1e21_V_per_m2": 17.8, "asymmetry": 0.68, "Vzz_axis": "at 32° to its shortest bond (to C)", "isotope": "17O", "quadrupole_coupling_size_MHz": 11.0, "highest_NQR_line_MHz": 3.08}, "O3": {"Vzz_1e21_V_per_m2": 17.8, "asymmetry": 0.64, "Vzz_axis": "at 30° to its shortest bond (to C)", "isotope": "17O", "quadrupole_coupling_size_MHz": 11.0, "highest_NQR_line_MHz": 3.09}, "O4": {"Vzz_1e21_V_per_m2": 12.6, "asymmetry": 0.17, "Vzz_axis": "at 47° to the line to its nearest atom, an H", "isotope": "17O", "quadrupole_coupling_size_MHz": 7.83, "highest_NQR_line_MHz": 2.33}, "O5": {"Vzz_1e21_V_per_m2": -13.4, "asymmetry": 0.39, "Vzz_axis": "at 85° to its shortest bond (to C)", "isotope": "17O", "quadrupole_coupling_size_MHz": 8.31, "highest_NQR_line_MHz": 2.43}}}, "structure": {"cell": {"a": 7.677, "b": 8.379, "c": 10.94, "alpha": 76.87, "beta": 81.42, "gamma": 64.16}, "sites": [["C", "2i", 0.0761, 0.1691, 0.091], ["C", "2i", 0.0815, 0.843, 0.2225], ["C", "2i", 0.0943, 0.0177, 0.8172], ["C", "2i", 0.0984, 0.8517, 0.8859], ["C", "2i", 0.2504, 0.0312, 0.1308], ["C", "2i", 0.2512, 0.8676, 0.1965], ["C", "2i", 0.2563, 0.1984, 0.716], ["C", "2i", 0.2515, 0.3318, 0.7719], ["C", "2i", 0.2604, 0.2179, 0.5857], ["C", "2i", 0.2522, 0.4899, 0.6958], ["C", "2i", 0.2584, 0.376, 0.5101], ["C", "2i", 0.2488, 0.8045, 0.5367], ["C", "2i", 0.2572, 0.2788, 0.323], ["C", "2i", 0.2556, 0.5133, 0.5662], ["C", "2i", 0.2765, 0.7007, 0.935], ["H", "2i", 0.0699, 0.2984, 0.0408], ["H", "2i", 0.0865, 0.7153, 0.275], ["H", "2i", 0.113, 0.8624, 0.5928], ["H", "2i", 0.1322, 0.2483, 0.3585], ["H", "2i", 0.2498, 0.3135, 0.8731], ["H", "2i", 0.2491, 0.595, 0.739], ["H", "2i", 0.2627, 0.1106, 0.5455], ["H", "2i", 0.2443, 0.3383, 0.2239], ["H", "2i", 0.2572, 0.9052, 0.456], ["H", "2i", 0.3834, 0.0506, 0.1117], ["H", "2i", 0.385, 0.7569, 0.2295], ["H", "2i", 0.371, 0.7601, 0.5954], ["H", "2i", 0.3915, 0.1554, 0.3352], ["H", "2i", 0.3803, 0.4572, 0.0268], ["O", "2i", 0.2604, 0.4113, 0.3832], ["O", "2i", 0.2561, 0.6614, 0.4847], ["O", "2i", 0.2636, 0.0372, 0.7904], ["O", "2i", 0.2514, 0.5561, 0.9959], ["O", "2i", 0.4369, 0.7055, 0.9206]], "relaxed_in": "r²SCAN+rVV10", "starting_structure": "a measured one from the Crystallography Open Database"}, "ground_state": {"method": "r²SCAN+rVV10", "program": "dft", "energy_above_hull_meV_per_atom": 236, "magnetic_order": "none"}, "notes_on_the_results": {"notes": ["By Löwdin's projections, O1's p orbital along the axis of Vzz holds 1.25 electrons, and the two across it 1.72 each on average; O2's p orbital along the axis of Vzz holds 1.24 electrons, and the two across it 1.73 each on average; O3's p orbital along the axis of Vzz holds 1.25 electrons, and the two across it 1.72 each on average. These counts move charge from anions to cations, so they compare only between sites with like neighbours, and to about 0.03 electron. In our tests such counts followed large changes of a gradient, but not always those of about 10%.", "Where the asymmetry is near 1, Vzz's sign and axis say little.", "The remaining notes are on the crystal's structure and ground state.", "Its volume ends 8% smaller than in the measured structure from which it began. The calculation leaves out thermal and zero-point expansion."]}, "run_times": {"this_property": ["r²SCAN+rVV10 single point with electric field gradients (68 atoms, 75 k-points): 45 s on 16 vCPUs (Intel Xeon).", "r²SCAN+rVV10 single point (68 atoms, 75 k-points): 70 s on 16 vCPUs (Intel Xeon).", "Together these used 31 vCPU-minutes."]}}